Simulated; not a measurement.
{"formula": "SrRu2GeN", "space_group": "Cmcm", "property": "plasma frequency and Fermi velocity", "method": {"name": "r²SCAN", "program": "The DFT code and BoltzTraP2 26.3.1", "known_error": "In our tests on 28 metals, its plasma frequencies missed the measured ones by 13% in the median and were mostly too high, most of all in the magnets Fe and FeSn, at 1.7 and 2.6 times the measured."}, "notes": ["BoltzTraP2 interpolated the bands from 4212 irreducible k-points. The sums over the Fermi surface are at 300 K, without spin–orbit coupling. The plasma frequency is Drude's, unscreened. All electrons are taken to have one mean free path λ, which isn't calculated. Correlations that make electrons heavier are left out."], "values": {"plasma_frequency_eV": 3.46, "rms_fermi_velocity_1e5_m_per_s": 3.74, "resistivity_times_mean_free_path_1e-16_ohm_m2": 16.4, "lowest_plasma_frequency_eV": 3.36, "highest_plasma_frequency_eV": 3.58, "resistivity_times_mean_free_path_along_best_axis_1e-16_ohm_m2": 14.8, "resistivity_times_mean_free_path_along_worst_axis_1e-16_ohm_m2": 18.6}, "structure": {"cell": {"a": 3.957, "b": 11.209, "c": 7.323}, "sites": [["Sr", "4c", 0, 0.4531, 0.25], ["Ru", "8f", 0, 0.1611, 0.0547], ["Ge", "4c", 0, 0.7297, 0.25], ["N", "4a", 0, 0, 0]], "relaxed_in": "r²SCAN", "starting_structure": "a calculated one from the Alexandria database"}, "ground_state": {"method": "r²SCAN", "program": "dft", "energy_above_hull_meV_per_atom": 0, "magnetic_order": "none"}, "notes_on_the_results": {"notes": ["The plasma frequency is 3.58 eV along b, 3.44 along c and 3.36 along a, with a root mean square of 3.46. On their own k-mesh, these sums have 0.53 states per eV and atom at the Fermi level.", "The resistivity times λ is 14.8 × 10⁻¹⁶ Ω m² along b, 16.2 along c and 18.6 along a, with a harmonic mean of 16.4."]}, "run_times": {"this_property": ["r²SCAN single point with band energies, 11 runs (10 atoms, 300 k-points): from 12 s (bands at 320 k-points) to 38 s (bands at 1,404 k-points) on 16 vCPUs (AMD EPYC), summing to 3.8 min.", "BoltzTraP2, band interpolation and Boltzmann transport, 4 runs (10 atoms, 5 bands): from 3 s (102 irreducible k-points) to 13 s (1,463 irreducible k-points) on 4 vCPUs (AMD EPYC), summing to 24 s.", "BoltzTraP2, band interpolation and Boltzmann transport (10 atoms, 5 bands, 4,212 irreducible k-points): 96 s on 32 vCPUs (AMD EPYC).", "Together these used 1.9 vCPU-hours."]}}